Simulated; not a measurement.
{"material": "amorphous Be₀.₉Si₀.₁O₁.₁ on monolayer WS₂", "family": "amorphous insulators on monolayer channels", "design": {"channel": "WS2", "host": "Be", "guest": "Si", "share": 0.1, "nitrogen": 0}, "what": "one cell of amorphous Be₀.₉Si₀.₁O₁.₁", "formula": "Be62O76Si7", "method": "Quenched from the melt with the learned potential PET-MAD, which also gave the vibrations, and relaxed with its cell in r²SCAN (our DFT code). The gap with vibrations is from one snapshot, so its difference from the gap at rest is noisy. A gap is at Γ. It passes over one filled level for every 20 anions, and up to as many empty ones that are spread over fewer than ten atoms. The optical permittivity is from r²SCAN in VASP.", "check_against_measurements": {"summary": "This method failed its check, against 20 barriers for holes by photoemission on MoS₂ and WS₂ of one or more layers. A change of insulator was 1.31 eV off (root mean square), where 0.5 was allowed and predicting no change gives 1.28. The values were 1.0 eV off, and the worst, one each of TiO₂ and ZnO, 2.5 eV. Three changes of channel on silica were 0.95 eV off, against 0.57. Six conduction edges by internal photoemission were from 0.4 eV too low to 1.4 eV too high. These figures are from before hydrogen was tethered to the anions in the melt. The channel's gap, which the barrier for electrons subtracts, is unchecked, as are the density, the permittivity and the bonds.", "properties": {}}, "caveats": ["By our own rule, a cell is partly crystallised if its cations' strongest Bragg peak is over half a perfect crystal's. Glassy ones have 0.15 to 0.4 of it, and some lie between.", "The hybrid's gaps of these glasses can miss those of real films by about 2 eV either way. Silica's is 9.9 eV against a measured 8.9 (Afanas'ev and Stesmans, 2000)."], "quench_ps": 14.7, "partly_crystallised": false, "density_g_cm3": 2.34, "optical_permittivity_zz": 2.554, "gap_ev": {"r2scan": 5.509, "hse06": 6.647, "dielectric_dependent_pbe0": 8.807, "dielectric_dependent_pbe0_with_vibrations": 8.587}, "cations": {"Be": {"anions_around": 3.387, "median_bond_angstrom": 1.585}, "Si": {"anions_around": 4.0, "median_bond_angstrom": 1.625}}, "largest_force_left_ev_angstrom": 0.027, "structure_from_learned_potential": {"lattice_angstrom": [[11.24, 0.0, 0.0], [0.0, 11.24, 0.0], [0.0, 0.0, 11.24]], "sites_fractional": [["O", 0.5309, 0.2992, 0.2449], ["O", 0.5546, 0.8131, 0.4166], ["Be", 0.6922, 0.4729, 0.6522], ["O", 0.0673, 0.997, 0.4025], ["O", 0.5837, 0.4005, 0.5927], ["O", 0.8626, 0.6963, 0.0178], ["Be", 0.3479, 0.7705, 0.1611], ["Be", 0.0649, 0.8701, 0.8389], ["Be", 0.1721, 0.6776, 0.5012], ["Be", 0.659, 0.6297, 0.1982], ["O", 0.043, 0.8465, 0.9755], ["O", 0.4979, 0.4854, 0.1128], ["O", 0.7006, 0.2207, 0.4848], ["O", 0.2855, 0.3313, 0.1936], ["Be", 0.0781, 0.4667, 0.4385], ["Be", 0.9117, 0.1575, 0.9559], ["O", 0.4018, 0.4633, 0.3477], ["O", 0.3388, 0.6401, 0.1992], ["O", 0.8481, 0.1991, 0.8418], ["O", 0.8216, 0.0232, 0.501], ["O", 0.5425, 0.0376, 0.924], ["Be", 0.6684, 0.0585, 0.2755], ["O", 0.9293, 0.237, 0.4462], ["O", 0.2424, 0.6748, 0.8348], ["O", 0.7182, 0.8771, 0.974], ["O", 0.6994, 0.3726, 0.1397], ["Be", 0.1574, 0.1369, 0.957], ["Be", 0.1943, 0.3062, 0.8655], ["O", 0.3842, 0.0351, 0.7255], ["Si", 0.8419, 0.3535, 0.1207], ["Be", 0.74, 0.7493, 0.0032], ["O", 0.7234, 0.6403, 0.459], ["Be", 0.4678, 0.9605, 0.8341], ["Be", 0.2206, 0.3001, 0.3087], ["Be", 0.8852, 0.1232, 0.1766], ["O", 0.3543, 0.4117, 0.5588], ["Be", 0.3144, 0.0912, 0.3804], ["O", 0.4783, 0.1908, 0.5579], ["Be", 0.8491, 0.9044, 0.5497], ["Be", 0.3069, 0.4886, 0.4434], ["Be", 0.9667, 0.4818, 0.9185], ["O", 0.8005, 0.4185, 0.5912], ["O", 0.8674, 0.0054, 0.1012], ["Be", 0.5537, 0.9425, 0.4485], ["Be", 0.3286, 0.1666, 0.7446], ["O", 0.9725, 0.8419, 0.554], ["O", 0.3243, 0.2329, 0.3866], ["Be", 0.5113, 0.9647, 0.1661], ["Si", 0.9854, 0.7343, 0.6559], ["O", 0.6246, 0.2428, 0.7658], ["Be", 0.4385, 0.5564, 0.2497], ["Be", 0.6489, 0.3596, 0.2686], ["Be", 0.73, 0.1592, 0.7871], ["O", 0.0263, 0.0827, 0.9595], ["O", 0.2027, 0.1714, 0.8166], ["O", 0.1684, 0.2829, 0.9944], ["Si", 0.7969, 0.5458, 0.3708], ["O", 0.5879, 0.5177, 0.888], ["Be", 0.5742, 0.6, 0.7783], ["O", 0.7906, 0.5962, 0.2303], ["Be", 0.8544, 0.5874, 0.0963], ["Be", 0.6482, 0.9528, 0.8845], ["O", 0.5208, 0.2639, 0.9945], ["O", 0.7078, 0.427, 0.375], ["O", 0.26, 0.2206, 0.6207], ["Be", 0.534, 0.2772, 0.6646], ["Be", 0.3086, 0.0746, 0.1343], ["Si", 0.5376, 0.5758, 0.006], ["Be", 0.4301, 0.7001, 0.6337], ["Be", 0.3083, 0.3592, 0.6859], ["Be", 0.3235, 0.5899, 0.0725], ["Be", 0.3044, 0.9134, 0.747], ["O", 0.2022, 0.4035, 0.7654], ["O", 0.0697, 0.938, 0.1684], ["O", 0.1884, 0.5566, 0.4449], ["Be", 0.2972, 0.8733, 0.5142], ["Be", 0.4026, 0.3345, 0.2819], ["Be", 0.436, 0.0506, 0.5927], ["Be", 0.4787, 0.4804, 0.5459], ["Be", 0.5028, 0.1287, 0.0184], ["O", 0.9639, 0.7857, 0.7885], ["Be", 0.9895, 0.9749, 0.043], ["Be", 0.1283, 0.8501, 0.0846], ["O", 0.4586, 0.6636, 0.7587], ["O", 0.5747, 0.8718, 0.7853], ["O", 0.8655, 0.2219, 0.0702], ["Be", 0.0758, 0.4224, 0.7151], ["O", 0.1678, 0.8883, 0.7541], ["O", 0.4436, 0.0768, 0.1324], ["O", 0.0393, 0.596, 0.9149], ["O", 0.1185, 0.6818, 0.6337], ["O", 0.5752, 0.0572, 0.3747], ["O", 0.3653, 0.871, 0.873], ["Be", 0.177, 0.5816, 0.9108], ["O", 0.4153, 0.2892, 0.7626], ["O", 0.2422, 0.0637, 0.2606], ["Be", 0.9943, 0.282, 0.3158], ["O", 0.2349, 0.5053, 0.0171], ["Be", 0.1456, 0.1899, 0.6913], ["Be", 0.517, 0.776, 0.2938], ["O", 0.7474, 0.8302, 0.6156], ["Be", 0.7533, 0.6766, 0.6023], ["O", 0.3513, 0.9991, 0.4818], ["Be", 0.2284, 0.3758, 0.0749], ["O", 0.5649, 0.98, 0.5818], ["O", 0.6765, 0.6006, 0.6903], ["O", 0.257, 0.8221, 0.0758], ["Be", 0.5801, 0.673, 0.4401], ["O", 0.9097, 0.364, 0.2434], ["O", 0.9302, 0.5297, 0.4208], ["O", 0.0167, 0.1533, 0.2392], ["O", 0.7885, 0.1274, 0.2908], ["O", 0.3342, 0.8063, 0.6341], ["Be", 0.078, 0.883, 0.4675], ["Be", 0.3517, 0.2616, 0.5207], ["O", 0.0158, 0.2195, 0.6697], ["Be", 0.9723, 0.7193, 0.9312], ["O", 0.648, 0.9751, 0.1734], ["O", 0.4795, 0.6191, 0.5283], ["O", 0.2517, 0.0453, 0.0133], ["O", 0.6427, 0.663, 0.0653], ["Be", 0.7472, 0.9526, 0.0843], ["O", 0.5574, 0.6404, 0.289], ["O", 0.1087, 0.3487, 0.3658], ["O", 0.4189, 0.6563, 0.9867], ["Be", 0.5264, 0.2781, 0.858], ["Be", 0.3747, 0.7127, 0.8622], ["Si", 0.8177, 0.1469, 0.4337], ["O", 0.8854, 0.4652, 0.0347], ["Be", 0.9369, 0.2721, 0.7737], ["O", 0.9769, 0.3979, 0.8109], ["O", 0.1913, 0.8066, 0.455], ["Si", 0.0967, 0.0361, 0.27], ["Be", 0.551, 0.3439, 0.1072], ["Be", 0.9108, 0.5016, 0.5649], ["Be", 0.5792, 0.1565, 0.4689], ["Be", 0.2934, 0.9172, 0.9814], ["Be", 0.993, 0.2914, 0.5558], ["O", 0.7253, 0.0219, 0.7619], ["O", 0.0344, 0.4263, 0.5794], ["O", 0.4523, 0.8475, 0.2023], ["Si", 0.6557, 0.925, 0.68], ["Be", 0.7046, 0.3613, 0.505], ["O", 0.8906, 0.6324, 0.6255], ["Be", 0.2093, 0.7486, 0.723]]}, "structure_after_r2scan": {"lattice_angstrom": [[11.455, 0.069, 0.144], [0.069, 10.913, 0.006], [0.144, 0.006, 11.195]], "sites_fractional": [["O", 0.5368, 0.2936, 0.2519], ["O", 0.5758, 0.8167, 0.4017], ["Be", 0.693, 0.4603, 0.6619], ["O", 0.0667, 0.0029, 0.409], ["O", 0.5837, 0.4045, 0.589], ["O", 0.8628, 0.6995, 0.015], ["Be", 0.354, 0.7757, 0.1667], ["Be", 0.0644, 0.88, 0.8437], ["Be", 0.1691, 0.6758, 0.507], ["Be", 0.6619, 0.6146, 0.1871], ["O", 0.0504, 0.8403, 0.9806], ["O", 0.4989, 0.481, 0.1184], ["O", 0.6997, 0.2179, 0.4889], ["O", 0.2903, 0.3276, 0.193], ["Be", 0.0792, 0.4631, 0.438], ["Be", 0.9098, 0.1517, 0.9506], ["O", 0.4055, 0.4634, 0.3507], ["O", 0.3445, 0.6423, 0.2038], ["O", 0.8476, 0.1932, 0.8366], ["O", 0.8165, 0.0131, 0.4875], ["O", 0.5334, 0.0368, 0.9233], ["Be", 0.6622, 0.0765, 0.267], ["O", 0.9256, 0.2342, 0.4445], ["O", 0.2434, 0.6733, 0.8365], ["O", 0.7138, 0.8778, 0.9708], ["O", 0.7015, 0.3748, 0.1424], ["Be", 0.1535, 0.1363, 0.9577], ["Be", 0.1875, 0.3109, 0.8678], ["O", 0.3841, 0.0369, 0.7258], ["Si", 0.8416, 0.3518, 0.1198], ["Be", 0.7399, 0.7452, 0.9942], ["O", 0.7276, 0.6389, 0.4618], ["Be", 0.4638, 0.9603, 0.8319], ["Be", 0.2225, 0.296, 0.308], ["Be", 0.8833, 0.1175, 0.1757], ["O", 0.3568, 0.4213, 0.5625], ["Be", 0.3105, 0.0921, 0.3824], ["O", 0.4786, 0.1938, 0.5607], ["Be", 0.8464, 0.8981, 0.5482], ["Be", 0.3083, 0.4903, 0.4447], ["Be", 0.9674, 0.4765, 0.9159], ["O", 0.8004, 0.4119, 0.5933], ["O", 0.8681, 0.9927, 0.1056], ["Be", 0.5697, 0.9449, 0.4425], ["Be", 0.3313, 0.1739, 0.7479], ["O", 0.9706, 0.8407, 0.558], ["O", 0.327, 0.2361, 0.3896], ["Be", 0.5097, 0.9763, 0.1605], ["Si", 0.9832, 0.733, 0.6624], ["O", 0.629, 0.2669, 0.7676], ["Be", 0.4435, 0.5555, 0.2494], ["Be", 0.6528, 0.3556, 0.2725], ["Be", 0.7256, 0.1694, 0.7857], ["O", 0.0245, 0.0756, 0.9558], ["O", 0.2019, 0.1737, 0.8185], ["O", 0.1634, 0.2862, 0.9986], ["Si", 0.801, 0.5453, 0.3685], ["O", 0.5628, 0.4869, 0.8831], ["Be", 0.5657, 0.5855, 0.7751], ["O", 0.7926, 0.5982, 0.227], ["Be", 0.8585, 0.5888, 0.0951], ["Be", 0.6385, 0.9519, 0.8845], ["O", 0.5269, 0.2707, 0.9967], ["O", 0.7128, 0.4246, 0.3748], ["O", 0.2635, 0.2247, 0.6238], ["Be", 0.5312, 0.2834, 0.6697], ["Be", 0.302, 0.0864, 0.1344], ["Si", 0.5325, 0.5647, 0.0036], ["Be", 0.4311, 0.7017, 0.6325], ["Be", 0.3105, 0.3714, 0.6916], ["Be", 0.3196, 0.5992, 0.0761], ["Be", 0.3018, 0.9157, 0.7489], ["O", 0.199, 0.4128, 0.7685], ["O", 0.0709, 0.9302, 0.1757], ["O", 0.1878, 0.5536, 0.4455], ["Be", 0.293, 0.8737, 0.5169], ["Be", 0.4056, 0.33, 0.2856], ["Be", 0.4339, 0.0496, 0.5904], ["Be", 0.4818, 0.4858, 0.5397], ["Be", 0.4985, 0.1352, 0.0146], ["O", 0.9644, 0.7918, 0.7942], ["Be", 0.9908, 0.9665, 0.0477], ["Be", 0.1334, 0.8439, 0.0889], ["O", 0.456, 0.6561, 0.7561], ["O", 0.5718, 0.8685, 0.7843], ["O", 0.8633, 0.2165, 0.0669], ["Be", 0.0762, 0.4257, 0.713], ["O", 0.1672, 0.8933, 0.7566], ["O", 0.4338, 0.0864, 0.1301], ["O", 0.0415, 0.5912, 0.9136], ["O", 0.1154, 0.6782, 0.6408], ["O", 0.5748, 0.0641, 0.3716], ["O", 0.3625, 0.8697, 0.8723], ["Be", 0.1775, 0.5774, 0.911], ["O", 0.4152, 0.3003, 0.7653], ["O", 0.2358, 0.0711, 0.2635], ["Be", 0.9921, 0.2808, 0.3116], ["O", 0.2351, 0.5103, 0.0235], ["Be", 0.1504, 0.185, 0.6906], ["Be", 0.5305, 0.7775, 0.2839], ["O", 0.7462, 0.8267, 0.6188], ["Be", 0.7534, 0.6709, 0.61], ["O", 0.3467, 0.0006, 0.4834], ["Be", 0.2292, 0.3766, 0.0785], ["O", 0.5617, 0.9746, 0.5778], ["O", 0.6786, 0.5927, 0.7033], ["O", 0.2616, 0.8183, 0.0801], ["Be", 0.5909, 0.676, 0.4358], ["O", 0.9104, 0.3665, 0.2395], ["O", 0.9304, 0.5294, 0.4205], ["O", 0.0106, 0.1498, 0.2355], ["O", 0.7844, 0.1357, 0.2865], ["O", 0.3311, 0.8045, 0.6352], ["Be", 0.0763, 0.886, 0.4748], ["Be", 0.3546, 0.2654, 0.5243], ["O", 0.0219, 0.2064, 0.6643], ["Be", 0.9757, 0.7188, 0.9321], ["O", 0.643, 0.9989, 0.159], ["O", 0.4875, 0.6283, 0.5241], ["O", 0.2461, 0.0463, 0.0168], ["O", 0.6467, 0.6453, 0.049], ["Be", 0.7456, 0.9555, 0.0799], ["O", 0.5645, 0.6362, 0.2818], ["O", 0.107, 0.3416, 0.3625], ["O", 0.4209, 0.6541, 0.9856], ["Be", 0.5368, 0.3233, 0.8663], ["Be", 0.3729, 0.7099, 0.8611], ["Si", 0.8149, 0.1453, 0.4299], ["O", 0.8837, 0.4634, 0.0301], ["Be", 0.9401, 0.2628, 0.7672], ["O", 0.9795, 0.3902, 0.8082], ["O", 0.1885, 0.8077, 0.4613], ["Si", 0.0945, 0.0355, 0.2733], ["Be", 0.5551, 0.3403, 0.1138], ["Be", 0.909, 0.4967, 0.5655], ["Be", 0.5784, 0.1615, 0.4697], ["Be", 0.294, 0.9172, 0.9842], ["Be", 0.9974, 0.2813, 0.5508], ["O", 0.7129, 0.0299, 0.7552], ["O", 0.0334, 0.4216, 0.5779], ["O", 0.4604, 0.8516, 0.1978], ["Si", 0.6514, 0.925, 0.678], ["Be", 0.7051, 0.3617, 0.5061], ["O", 0.8902, 0.6288, 0.6336], ["Be", 0.207, 0.7485, 0.7264]]}, "run_times": ["r²SCAN and HSE06 on the channel in our DFT code, 2 runs (3 to 12 atoms): 22 to 28 s each on 16 vCPUs (AMD EPYC, Intel Xeon).", "melt, quench and vibrations of the glass with PET-MAD, 6 runs (145 atoms): 2,583 to 5,007 s each on 4 vCPUs (AMD EPYC).", "r²SCAN relaxation of the glass in our DFT code, 6 runs (145 atoms): 66 to 202 s each on 16 vCPUs (AMD EPYC).", "levels of the glass in our DFT code, once with HSE06 and twice with dielectric-dependent PBE0, 6 runs (145 atoms): 202 to 421 s each on 16 vCPUs (AMD EPYC, Intel Xeon).", "melt and quench of the film with PET-MAD, 16 runs (172 atoms): 2,074 to 4,682 s each on 4 vCPUs (AMD EPYC).", "relaxation of the sheet on the film with PET-MAD and D3, 16 runs (208 atoms): 339 to 946 s each on 4 vCPUs (AMD EPYC).", "r²SCAN+rVV10 relaxation of the stack in our DFT code, 16 runs (208 atoms): 47 to 109 s each on 16 vCPUs (AMD EPYC, Intel Xeon)."]}